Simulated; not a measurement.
{"formula": "ZnIn2SnAs4", "space_group": "I-42m", "property": "Pockels effect", "method": {"name": "r²SCAN perturbation theory for χ⁽²⁾, the Raman tensors and the Born charges, and r²SCAN+rVV10 finite displacements for the vibrations at Γ, in a clamped cell at 0 K and at low optical frequency", "program": "The DFT code, with our own scripts for combining those by Veithen, Gonze and Ghosez's formula", "known_error": "The error of these figures isn't known, since our tests against measurement counted no such run."}, "notes": ["If spin–orbit coupling, which this response leaves out, makes the real gap narrower than r²SCAN's is without it, the electrons' response is probably larger, and if it closes or inverts the gap these values don't hold.", "The remaining notes are on the crystal's structure and ground state.", "The ground state's two gaps alone don't show whether spin–orbit coupling has inverted the bands.", "With spin–orbit coupling a gap in r²SCAN+rVV10 is usually too narrow, unless the bands are inverted, so it needn't be nearer the real one than the gap without."], "caution": "Some of these results are doubtful; see the notes after them.", "values": {"largest_r_pm_per_V": null, "largest_n3r_pm_per_V": null, "largest_n3r_over_the_permittivity_along_the_field_pm_per_V": null}, "structure": {"cell": {"a": 5.958, "c": 11.958}, "sites": [["Zn", "2a", 0, 0, 0], ["In", "4d", 0, 0.5, 0.25], ["Sn", "2b", 0, 0, 0.5], ["As", "8i", 0.2389, 0.2389, 0.1193]], "relaxed_in": "r²SCAN+rVV10", "starting_structure": "a calculated one from the Materials Project"}, "ground_state": {"method": "r²SCAN+rVV10", "program": "dft", "energy_above_hull_meV_per_atom": 6, "magnetic_order": "none"}, "notes_on_the_results": {"notes": ["This run failed a check, so its figures are only in these notes, as calculated, and aren't given as values. In r²SCAN+rVV10 the gap is only 0.21 eV, which is too small for us to rely on a response of third order. In r²SCAN+rVV10 the least direct gap is only 0.21 eV, which is too small for us to rely on a response of third order. In r²SCAN+rVV10 the least direct gap is only 0.21 eV, which is too small for us to rely on the response to a field. The response to a field didn't converge with the k-points. The DFT code puts the error of ε∞ at 2.6.", "The electrons' response keeps r²SCAN's own gap, which is about 0.2 eV on its k-mesh, though a mesh can miss the band edges. The cell is clamped, as above its acoustic resonances, so the part that a piezoelectric strain adds is left out.", "r in pm/V, with its electrons' and its ions' parts in brackets, and x, y and z along a, b and c: r₄₁ = −4.61 (−7.24, +2.63), r₆₃ = −4.08 (−7.13, +3.05), and symmetry gives the rest.", "The largest coefficient for any polarisation of the light and direction of the field is 5.14 pm/V, for light polarised at θ = 52° from z and φ = 45° from x, and a field at θ = 60° from z and φ = 45° from x. The clamped permittivity along that field is 16.1.", "Of that coefficient, taken as positive, the electrons give +8.29 pm/V and the ions −3.16. The ions' largest parts come from the vibrations at 224 cm⁻¹ (−1.35 pm/V, with its kinetic energy 59% on As and 32% on Sn), 223 cm⁻¹ (−0.85 pm/V, with 61% on As, 22% on Sn and 13% on In) and 218 cm⁻¹ (−0.84 pm/V, with 67% on As and 33% on In).", "The electrons' refractive index n at low frequency is 3.724 for light polarised across c and 3.694 along it. A field E changes the refractive index n by −n³rE/2.", "The product n³r reaches 263 pm/V, for about the same light and field as r.", "The ratio of n³r to the clamped permittivity along the field reaches 16.3 pm/V, for about the same light and field as r.", "The k-points, the basis and the real-space grids leave an error of up to about 11% of the largest entry of χ⁽²⁾ or of the Raman tensors. That is the program's own bound, whose part from the k-points was 2 to 25 times the true error in our tests.", "The remaining notes are on the crystal's structure and ground state.", "In r²SCAN+rVV10, a gap as narrow as this crystal's is often half the real one, or less."]}, "run_times": {"this_property": ["r²SCAN DFPT Raman tensors and χ⁽²⁾ with their ground state (8 atoms, 4×4×4 k-mesh, 2,016-point non-uniform k-mesh for the field's response in a reduced basis): 88 min on 32 vCPUs (AMD EPYC).", "r²SCAN+rVV10 finite-difference Γ-point phonons with their ground state (8 atoms, 200 k-points): 2.3 min on 16 vCPUs (AMD EPYC).", "r²SCAN DFPT permittivity and Born charges with their ground state, 2 runs (8 atoms): 49 min (200 k-points, 4,608-point non-uniform k-mesh for the field's response in a reduced basis) and 3.4 h (800 k-points) on 32 vCPUs (Intel Xeon).", "Together these used 182 vCPU-hours."]}}